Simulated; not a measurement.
{"formula": "Sr2CuAuAl4", "space_group": "Amm2", "property": "optical response and colour of a metal", "method": {"name": "r²SCAN", "program": "dft", "known_error": "In our tests on 21 metals, its reflectance near 633 nm missed the measured one by 4 percentage points in the median, but by 19 to 28 in copper, TiN and AuAl₂, and in an earlier test by 38 in VN."}, "notes": ["The spectrum is that of independent particles, without local fields or spin–orbit coupling. The free electrons' damping isn't calculated, but taken as 0.1 eV. The transitions between bands are smeared by 0.1 eV, and their lifetimes, which would smooth peaks and dips, are left out.", "A reflectance is a flat surface's at normal incidence, and the colour is that of its mirror reflection in daylight. They and ε are means over polarisations. The film is free-standing and has that mean ε, and the sunlight is AM1.5G. The sphere is far smaller than the wavelength, and a value for a range is a mean over photon energy. The dip is the lowest clear local minimum from 390 to 750 nm, and its place is only rough.", "The lowest plasmon is taken as the first energy at which ε₁ rises through zero with an ε₂ under 2, or under 5 if that zero is sharp. The strongest peak of energy loss can lie far higher. Over 8 eV ε₁ often grazes zero, so the plasmon can be many eV wide, and another zero could have counted. Its energy hasn't been tested against measurement."], "values": {"unscreened_plasma_energy_of_free_electrons_eV": 4.38, "least_unscreened_plasma_energy_over_polarisations_eV": 3.8, "polarisation_of_plasmon_and_onset": "along a", "lowest_plasmon_eV": 11.64, "interband_onset_eV": null, "reflectance_percent": {"450 nm": 50, "550 nm": 50, "633 nm": 49, "650 nm": 48}, "permittivity_at_633_nm": {"ε1": 0.72, "ε2": 15}, "dip_in_reflectance": {"wavelength_nm": 670, "reflectance_percent": 48}, "interband_ε2": {"0.5 eV": 47, "0.75 eV": 36, "1 eV": 22, "1.25 eV": 18, "1.5 eV": 16, "2 eV": 16, "3 eV": 12, "5 eV": 4.5}, "colour_CIELAB": {"L*": 76, "a*": 0, "b*": 0, "C*": 0}, "sunlight_absorbed_by_an_opaque_piece_percent": 43, "daylight_through_a_10_nm_film_percent": 29, "width_of_hyperbolic_range_eV": 0.0, "absorption_of_a_small_sphere_in_water_um2_per_um3": {"400 to 700 nm": 19, "700 to 1350 nm": 7.7}, "mean_interband_ε2_from_800_to_2500_nm": 26}, "structure": {"cell": {"a": 7.338, "b": 4.196, "c": 11.653}, "sites": [["Sr", "2a", 0, 0, 0], ["Sr", "2b", 0.5, 0, 0.0956], ["Cu", "2a", 0, 0, 0.2737], ["Au", "2b", 0.5, 0, 0.8209], ["Al", "4c", 0.1808, 0, 0.7228], ["Al", "4c", 0.3031, 0, 0.3693]], "relaxed_in": "r²SCAN", "starting_structure": "a calculated one from the Open Quantum Materials Database"}, "ground_state": {"method": "r²SCAN", "program": "dft", "energy_above_hull_meV_per_atom": 16, "magnetic_order": "none"}, "notes_on_the_results": {"notes": ["The free electrons' plasma energy is 4.38 eV (4.6 along a, 4.6 along b and 3.8 along c). The plasmon is given for light polarised along a, where the crystal conducts best. That polarisation's ε₁ first rises through zero at 1.78 eV, but with an ε₂ of 11 that is too damped to count as a plasmon. The lowest zero that is sharp, or has little loss, is the plasmon at 11.64 eV.", "For light polarised along a, the ε₂ of the transitions between bands is already over 1 at 0.3 eV, the lowest energy that is looked at, so no onset is given. A clear window, in which it stays under 1 just above the plasmon, is looked for only where the plasmon lies under 5 eV.", "At 633 nm, by axis, ε is 4.0 + 16i along a, 0.69 + 16i along b and −2.5 + 15i along c. Depending on the polarisation, it reflects 46% along a, 49% along b and 53% along c, a contrast of 6 points by the unrounded values.", "The absorption of a small sphere of it in water has no strong, clear peak between 0.5 and 5 eV, but rises to 124 μm² per μm³ by 5 eV. The sphere's plasmon needs ε₁ near −3.5 and a small ε₂.", "From 2.79 eV to 3.61 eV, ε₁ is negative for one polarisation and positive for another, and that is the widest of several such stretches. But to count as hyperbolic it has to be larger in size than ε₂ in both, and no such range is 0.05 eV wide. Within that stretch it comes nearest at 3.08 eV, where ε is −6.9 + 14i along a, −5.5 + 12i along b and 1.2 + 7.9i along c."]}, "run_times": {"this_property": ["r²SCAN single point with independent-particle optics (8 atoms, 384 k-points, 97 bands, k·p interpolation between the k-points): 2.2 min on 4 vCPUs (AMD EPYC)."]}}